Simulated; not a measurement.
{"formula": "Ca2Os2I", "space_group": "P6_3/mmc", "property": "orbital make-up of the electronic states", "method": {"name": "r²SCAN+rVV10, with Löwdin's projections of the states", "program": "our DFT code", "known_error": "In our tests on 61 crystals, our DFT code and VASP agreed within 0.05 eV on a centre and 1 point on a share nine times in ten, but another choice of orbitals often changes a share by 10 to 60% of itself, and typically moves a centre by 0.1 eV, or by 0.3 for an early metal's d and 0.7 for a metal's p."}, "notes": ["Our DFT code projects the states on free atoms' orbitals, made orthogonal by Löwdin's method, and our own script averages over energy, so counts and shares are approximate.", "A shell's centre is the mean energy of the middle 80% of its filled states, over all its element's atoms, and its marks are the means around their 10% and 90% points. Its count includes its share of the bonds, so a formally empty shell has one too.", "Energies are from the Fermi level, and states are counted down to −12 eV, or −17 for I 5p. A shell may have gaps between its marks, so its centre is a mean and needn't be a level. Weight in a distant band can pull a mark far out, and the centre too.", "Densities of states are of both spins, and are converged to about 5%, except beside narrow peaks and in dips. Those at the Fermi level are averaged over about 0.1 eV, so beside a steep edge they take in its tail.", "The rest of the states lies in shells that aren't named, such as most elements' outer s, or in no orbital, as between the atoms. Most metals' empty p shells aren't projected on, so their neighbours' counts and shares take in part of that weight.", "The empty d shell of Ca is projected on for the shares, and not for the counts.", "The d shell of Ca is wide enough to take in part of the neighbours' states, so its weight at the Fermi level can be too high.", "These states are calculated without spin–orbit coupling, which would split I 5p and Os 5d."], "structure": {"cell": {"a": 4.127, "c": 17.846}, "sites": [["Ca", "4e", 0, 0, 0.1179], ["Os", "4f", "1/3", "2/3", 0.508], ["I", "2c", "1/3", "2/3", 0.25]], "relaxed_in": "r²SCAN+rVV10", "starting_structure": "a calculated one, made by putting other elements into a structure from the Materials Project or the Crystallography Open Database and relaxing it with the learned potential PET-OMat"}, "values": {"filled_shells": {"Os 5d": {"electrons_per_atom": 7.1, "centre_eV": -3.28, "lower_mark_eV": -5.2, "upper_mark_eV": -1.2}, "I 5p": {"electrons_per_atom": 5.7, "centre_eV": -4.91, "lower_mark_eV": -5.9, "upper_mark_eV": -3.7}}, "states_at_the_fermi_level_per_eV_per_atom": 0.22, "mean_states_per_eV_per_atom_in_ranges_from_the_fermi_level": {"−1.5 to 0 eV": 0.4, "−0.3 to 0 eV": 0.19, "0 to 0.3 eV": 0.38, "0 to 1.5 eV": 0.66}, "shares_at_the_fermi_level_percent": {"Os 5d": 61, "Ca 3d": 19, "the rest": 20}, "states_at_the_fermi_level_per_eV_per_atom_of_its_element": {"Ca 3d": 0.11, "Os 5d": 0.34, "I 5p": 0.005}}, "ground_state": {"method": "r²SCAN+rVV10", "program": "our DFT code", "energy_above_hull_meV_per_atom": 0, "magnetic_order": "none"}, "notes_on_the_results": {"notes": ["Within 1.5 eV of the Fermi level the density of states, per eV and atom and averaged over about 0.1 eV, is highest (1.06) at +1.00 eV. It stays above half of that from +0.53 to +1.48 eV. Within 1.5 eV of the Fermi level it is lowest (0.18) at −1.45 eV."]}, "run_times": {"this_property": ["Our DFT code, r²SCAN+rVV10 single point with density of states, 2 runs (10 atoms, 300 k-points, 1,296-point k-mesh for the density of states): 22 to 25 s each on 16 vCPUs (Intel Xeon).", "Of these, the runs added for the analysis of the shells (methods run: r²SCAN+rVV10) used 6.7 vCPU-minutes.", "Of these, the runs added for the analysis of the Fermi level (methods run: r²SCAN+rVV10) used 5.9 vCPU-minutes.", "A calculation may also rest on runs that weren't added for it."]}}